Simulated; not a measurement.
{"fragment": "Sc(CH3NC(CH3)NCH2)", "formula": "ScC4H8N2", "face": "ScSi(010)", "about": "Part of a network of reactions for the thermal atomic layer deposition of ScSi on itself. The slab was cut from the crystal at rev-vdW-DF2's lattice (a = 3.975, b = 9.870, c = 3.658 Å), and is 7.6 Å thick, with its lowest 50% of atoms held and Sc and Si outermost. In rev-vdW-DF2 it had the lowest surface energy of 26 endings of 9 low-index faces that aren't polar, each in its smallest cell, at chemical potentials midway between those of the film's equilibria with its two neighbouring solids. In rev-vdW-DF2's tests of this slab with Cl, CO and an adatom, a finer k-mesh than the energies' moved an energy of adsorption by up to 0.01 eV (0.6%), a wider cell (where the site was the same) by 0.007 eV (0.3%), and more held layers by 0.02 eV (1.1%), where the percentages are of those energies' mean size. Its low work function can bring the program's warning of density in the vacuum, but 7.5 Å more vacuum moved the energies of HN(CH₃)₂, CH₃ and Br by at most 0.001 eV (0.1% of their binding).", "method": "Plane-wave PAW DFT. rev-vdW-DF2 made the structures and vibrations, from starts that learned potentials proposed, and r²SCAN+rVV10, optB88-vdW and RPBE are single points on those structures. optB88-vdW is close kin to rev-vdW-DF2, so their agreement shows little, and RPBE has no dispersion, so it binds large fragments too weakly. A star marks what is adsorbed. Each fragment is alone in its cell on a clean face, where a film that grows is crowded and rough. Energies are electronic, with no zero-point energy unless they say so. The slab is Sc32Si32, with its lowest 32 atoms held, in a cell of 1.16 nm² by 27.5 Å, with a dipole correction. Its k-mesh is 2×2 shifted for structures and 3×3 for energies, which are extrapolated from a Gaussian smearing of 0.2 eV. Each energy had a search for lower electronic states. rev-vdW-DF2's also tested for a magnet, and the other methods have spin only where it found one. Free molecules and solids were relaxed in rev-vdW-DF2 too, in cells and meshes of their own, and each method has one cutoff for them and the slab. Atoms count as bonded within 1.22 times the sum of their covalent radii plus 0.1 Å, and hollows of different stacking aren't told apart. Wavenumbers are with the slab held still, so by the reduced mass the stretch of a bond to one of its atoms is too low, by up to about half where that atom is much the lighter.", "search": "The learned potential PET-MAD relaxed 112 starts, which were made by docking it at random sites. It then tried 96 changes to the lowest. Another learned potential relaxed 144 more starts. DFT relaxed 5 of the proposed structures.", "known_errors": ["Against 9 binding energies of H, O and small molecules on Ru, Rh and Ir, derived from measurements, the mean absolute error was 0.33 eV (29% of the mean size) in rev-vdW-DF2, 0.49 (43%) in r²SCAN+rVV10, 0.33 (29%) in optB88-vdW and 0.29 (25%) in RPBE. In rev-vdW-DF2, all of them were too strong. RPBE's error is mostly that of NH₃ and two alkanes, which it binds too weakly or not at all. In rev-vdW-DF2, 7 differences between them of over 0.2 eV (0.61 on average) were 25% off, and 100% had the right sign. So rev-vdW-DF2 missed our pass mark (0.2 eV and 25%, with differences under 50% off and 85% right in sign). Trends between faces are barely tested. No measured case had a halogen, a precursor or a large ligand, or was on Mo or a compound.", "In all 26 whole reactions that were checked against tabulated enthalpies (of metal halides, carbonyls and RuO₄), all four methods put the way from the gaseous precursor to the film too far uphill, by a mean 1.6 to 1.9 eV a molecule (47% to 57% of the mean size). Their spread doesn't show this error, and how it's shared among the steps is unknown.", "A random 75 early fragments were searched again, about three times as hard and from another seed. In rev-vdW-DF2 that found a state over 0.1 eV lower (3% of a mean formation energy) in 6 of them, by at most 0.8 eV. The larger ones among them had had about 50 to 65 starts on PET-MAD, where later ones have 112."], "formation_energy_eV": {"reaction": "Sc(solid) + 4 CH4(g) + 2 NH3(g) → Sc(CH3NC(CH3)NCH2)* + 7 H2(g)", "rev-vdW-DF2": 2.87, "r²SCAN+rVV10": 3.35, "optB88-vdW": 2.62, "RPBE": 4.86, "range": "2.24 eV, 65% of their mean size (0.73 eV without RPBE)", "signs": "agree"}, "in_rev-vdW-DF2": {"bonded": "Sc to 4 Sc and 1 Si; C to 1 Sc; N to 1 Sc (×2)", "bonds_to_the_slab_Å": {"Sc1–Si(s)": [2.59], "Sc1–Sc(s)": [3.28, 3.31, 3.35, 3.38], "C2–Sc(s)": [2.33], "N5–Sc(s)": [2.34], "N11–Sc(s)": [2.23]}, "own_bonds_Å": {"Sc1–N5": 2.16, "C2–N5": 1.41, "Sc1–C6": 2.54, "N5–C6": 1.34, "C6–C7": 1.49, "Sc1–N11": 2.27, "C6–N11": 1.38, "N11–C12": 1.47}, "bader_charge_e": -0.43, "bader_charges_e": {"Sc1": 0.92, "C2": 0.06, "N5": -1.35, "C6": 0.84, "C7": 0.01, "N11": -1.24, "C12": 0.3}, "work_function_eV": {"clean": 2.93, "with_it": 2.76}, "d_band_centre_of_the_bonded_atoms_when_clean_eV": 1.38, "moment_of_the_cell_μB": 0.03, "largest_move_of_a_slab_atom_Å": 0.19, "wavenumbers_cm-1": "57 67 85 91 128 145 177 203 216 227 256 307 327 348 381 439 484 529 602 756 773 933 980 1036 1088 1113 1146 1170 1303 1339 1395 1404 1407 1424 1437 1440 1449 2873 2875 2936 2965 2974 2982 3046 3060", "poses_and_their_eV_above_it_on_the_structures_mesh": [["Sc to 4 Sc and 1 Si; C to 1 Sc; N to 1 Sc (×2)", 0.0], ["Sc to 4 Sc and 1 Si; C to 1 Sc; N to 1 Sc", 0.06], ["Sc to 4 Sc and 1 Si; C to 1 Sc; N to 1 Sc (×2)", 0.16], ["Sc to 4 Sc and 1 Si; C to 1 Sc; N to 1 Sc", 0.25]], "structure_Å": "Sc1 0.00 0.00 2.08; C2 0.14 -3.35 2.45; H3 -0.93 -3.38 2.71; H4 0.75 -4.09 2.97; N5 0.64 -2.04 2.36; C6 1.82 -1.60 2.83; C7 2.61 -2.37 3.84; H8 3.25 -3.10 3.31; H9 1.94 -2.94 4.50; H10 3.26 -1.73 4.44; N11 2.23 -0.39 2.30; C12 3.16 0.42 3.09; H13 3.27 1.40 2.59; H14 4.16 -0.04 3.17; H15 2.79 0.62 4.12; Si(s) 0.00 -0.11 -0.51; Sc(s) -0.23 2.57 0.05; Sc(s) 2.67 -0.12 0.12; Sc(s) -2.68 -0.08 0.06; Sc(s) 0.24 -2.79 0.19"}, "run_times": ["a search for a fragment's poses with the learned potential PET-MAD (79 atoms): 489 s on 16 vCPUs (AMD EPYC).", "relaxations with a learned potential, and not DFT (79 atoms): 29 s on one shared H100.", "rev-vdW-DF2 relaxation of a slab, 6 runs (64 to 79 atoms): 66 to 1,112 s each on 16 vCPUs (AMD EPYC, Intel Xeon).", "rev-vdW-DF2 single point on a slab, with a search for lower electronic states, 4 runs (64 to 79 atoms): 44 to 1,590 s each on 16 vCPUs (Intel Xeon).", "r²SCAN+rVV10 single point on a slab, with a search for lower electronic states, 2 runs (64 to 79 atoms): 309 to 820 s each on 16 vCPUs (Intel Xeon).", "optB88-vdW single point on a slab, with a search for lower electronic states, 2 runs (64 to 79 atoms): 57 to 762 s each on 16 vCPUs (Intel Xeon).", "RPBE single point on a slab, with a search for lower electronic states, 2 runs (64 to 79 atoms): 38 to 681 s each on 16 vCPUs (AMD EPYC, Intel Xeon).", "rev-vdW-DF2 force constants of an adsorbate by finite differences in the DFT code, 3 runs (79 atoms): 872 to 1,881 s each on 16 vCPUs (AMD EPYC, Intel Xeon)."]}